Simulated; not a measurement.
{"formula": "NaHg6F12", "space_group": "R-3", "property": "optical response and colour of a metal", "method": {"name": "r²SCAN", "program": "dft", "known_error": "In our tests on 21 metals, its reflectance near 633 nm missed the measured one by 4 percentage points in the median, but by 19 to 28 in copper, TiN and AuAl₂, and in an earlier test by 38 in VN."}, "notes": ["The spectrum is that of independent particles, without local fields or spin–orbit coupling. The free electrons' damping isn't calculated, but taken as 0.1 eV. The transitions between bands are smeared by 0.1 eV, and their lifetimes, which would smooth peaks and dips, are left out.", "A reflectance is a flat surface's at normal incidence, and the colour is that of its mirror reflection in daylight. They and ε are means over polarisations. The film is free-standing and has that mean ε, and the sunlight is AM1.5G. The sphere is far smaller than the wavelength, and a value for a range is a mean over photon energy. The dip is the lowest clear local minimum from 390 to 750 nm, and its place is only rough.", "The lowest plasmon is taken as the first energy at which ε₁ rises through zero with an ε₂ under 2, or under 5 if that zero is sharp. The strongest peak of energy loss can lie far higher."], "values": {"unscreened_plasma_energy_of_free_electrons_eV": 2.33, "polarisation_of_plasmon_and_onset": "none, as they are those of the mean ε", "lowest_plasmon_eV": 1.45, "interband_onset_eV": null, "width_of_clear_window_above_plasmon_eV": 3.02, "reflectance_percent": {"450 nm": 5, "550 nm": 2, "633 nm": 1, "650 nm": 1}, "permittivity_at_633_nm": {"ε1": 1.4, "ε2": 0.18}, "dip_in_reflectance": {"wavelength_nm": 690, "reflectance_percent": 0}, "interband_ε2": {"0.5 eV": 5.7, "0.75 eV": 1.7, "1 eV": 0.69, "1.25 eV": 0.3, "1.5 eV": 0.18, "2 eV": 0.1, "3 eV": 0.05, "5 eV": 1.4}, "colour_CIELAB": {"L*": 17, "a*": -3, "b*": -15, "C*": 15}, "sunlight_absorbed_by_an_opaque_piece_percent": 74, "daylight_through_a_10_nm_film_percent": 98, "width_of_hyperbolic_range_eV": 0.0, "absorption_of_a_small_sphere_in_water_um2_per_um3": {"400 to 700 nm": 0.96, "700 to 1350 nm": 22}, "mean_interband_ε2_from_800_to_2500_nm": 1.2}, "structure": {"cell": {"a": 10.383, "c": 9.446}, "sites": [["Na", "3a", 0, 0, 0], ["Hg", "18f", 0.0531, 0.2632, 0.6534], ["F", "18f", 0.0384, 0.2186, 0.3962], ["F", "18f", 0.04, 0.213, 0.8918]], "relaxed_in": "r²SCAN", "starting_structure": "a calculated one from the Alexandria database"}, "ground_state": {"method": "r²SCAN", "program": "dft", "energy_above_hull_meV_per_atom": 37, "magnetic_order": "none"}, "notes_on_the_results": {"notes": ["With the transitions between bands, the lowest plasmon lies at 1.45 eV, where the mean ε₁ rises through zero and ε₂, with the free electrons' part, is 0.36. By axis, the lowest plasmons are: 1.43 eV across c and 1.49 eV along c.", "Up to 8 eV, the mean ε₂ of the transitions between bands has local peaks of 6.2 at 0.5 eV and 1.8 at 7.2 eV. It is already over 1 at 0.3 eV, the lowest energy that is looked at, so no onset is given. But it falls under 1 higher up. Counting only energies below 5 eV, it stays there longest from 0.90 eV, and that stretch ends at 4.47 eV. It stays under 1 from the plasmon up to 4.47 eV, which is a clear window of 3.02 eV.", "Between 0.5 and 5 eV, a small sphere of it in water absorbs with its most prominent peak at 1.00 eV, where its cross-section for each volume is 83 μm² per μm³ and ε is −3.2 + 1.1i for the polarisation that absorbs most. The sphere's plasmon needs ε₁ near −3.5 and a small ε₂.", "The remaining notes are on the crystal's structure and ground state.", "The ground state's Fermi level lies about 1.5 eV above a gap of about 1.5 eV, with 1 electron between them for every 19 atoms."]}, "run_times": {"this_property": ["r²SCAN single point with independent-particle optics (19 atoms, 250 k-points, 196 bands, k·p interpolation between the k-points): 90 s on 16 vCPUs (Intel Xeon)."]}}